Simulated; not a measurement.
{"formula": "La6RuRhIn2", "space_group": "R-3", "property": "plasma frequency and Fermi velocity", "method": {"name": "r²SCAN", "program": "The DFT code and BoltzTraP2 26.3.1", "known_error": "In our tests on 28 metals, its plasma frequencies missed the measured ones by 13% in the median and were mostly too high, most of all in the magnets Fe and FeSn, at 1.7 and 2.6 times the measured."}, "notes": ["BoltzTraP2 interpolated the bands from 294 irreducible k-points. The sums over the Fermi surface are at 300 K, without spin–orbit coupling. The plasma frequency is Drude's, unscreened. All electrons are taken to have one mean free path λ, which isn't calculated. Correlations that make electrons heavier are left out."], "values": {"plasma_frequency_eV": 2.27, "rms_fermi_velocity_1e5_m_per_s": 3.55, "resistivity_times_mean_free_path_1e-16_ohm_m2": 35.6, "lowest_plasma_frequency_eV": 2.21, "highest_plasma_frequency_eV": 2.3, "resistivity_times_mean_free_path_along_best_axis_1e-16_ohm_m2": 35.0, "resistivity_times_mean_free_path_along_worst_axis_1e-16_ohm_m2": 36.9}, "structure": {"cell": {"a": 7.817, "c": 18.498}, "sites": [["La", "18f", 0.0037, 0.4324, 0.7497], ["Ru", "3a", 0, 0, 0], ["Rh", "3b", 0, 0, 0.5], ["In", "6c", 0, 0, 0.2507]], "relaxed_in": "r²SCAN", "starting_structure": "a calculated one from the Alexandria database"}, "ground_state": {"method": "r²SCAN", "program": "dft", "energy_above_hull_meV_per_atom": 58, "magnetic_order": "none"}, "notes_on_the_results": {"notes": ["The plasma frequency is 2.30 eV in the ab plane and 2.21 along c, with a root mean square of 2.27. On their own k-mesh, these sums have 0.51 states per eV and atom at the Fermi level.", "The resistivity times λ is 35.0 × 10⁻¹⁶ Ω m² in the ab plane and 36.9 along c, with a harmonic mean of 35.6.", "The remaining notes are on the crystal's structure and ground state.", "The crystal's relaxation began in space group P-1 with 10 atoms in the primitive cell, and ended within 0.03 Å of the higher symmetry of space group R-3."]}, "run_times": {"this_property": ["r²SCAN single point with band energies, 5 runs (10 atoms, 5×5×5 k-mesh): from 9 s (bands at 40 k-points) to 31 s (bands at 320 k-points) on 16 vCPUs, summing to 1.8 min.", "BoltzTraP2, band interpolation and Boltzmann transport, 3 runs (10 atoms, 9 bands): from 4 s (125 irreducible k-points) to 5 s (294 irreducible k-points) on 4 vCPUs (AMD EPYC), summing to 14 s.", "Together these used 30 vCPU-minutes."]}}